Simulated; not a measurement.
{"formula": "BaIr2Ge2", "space_group": "Fddd", "property": "plasma frequency and Fermi velocity", "method": {"name": "r²SCAN", "program": "The DFT code and BoltzTraP2 26.3.1", "known_error": "In our tests on 28 metals, its plasma frequencies missed the measured ones by 13% in the median and were mostly too high, most of all in the magnets Fe and FeSn, at 1.7 and 2.6 times the measured."}, "notes": ["BoltzTraP2 interpolated the bands from 2987 irreducible k-points. The sums over the Fermi surface are at 300 K, without spin–orbit coupling. The plasma frequency is Drude's, unscreened. All electrons are taken to have one mean free path λ, which isn't calculated. Correlations that make electrons heavier are left out."], "values": {"plasma_frequency_eV": 2.39, "rms_fermi_velocity_1e5_m_per_s": 3.39, "resistivity_times_mean_free_path_1e-16_ohm_m2": 36.2, "lowest_plasma_frequency_eV": 1.9, "highest_plasma_frequency_eV": 2.81, "resistivity_times_mean_free_path_along_best_axis_1e-16_ohm_m2": 29.6, "resistivity_times_mean_free_path_along_worst_axis_1e-16_ohm_m2": 43.2}, "structure": {"origin_choice": 2, "cell": {"a": 6.454, "b": 10.559, "c": 12.738}, "sites": [["Ba", "8a", 0.125, 0.125, 0.125], ["Ir", "16g", 0.125, 0.125, 0.5061], ["Ge", "16f", 0.125, 0.4425, 0.125]], "relaxed_in": "r²SCAN", "starting_structure": "a calculated one from the Alexandria database"}, "ground_state": {"method": "r²SCAN", "program": "dft", "energy_above_hull_meV_per_atom": 44, "magnetic_order": "none"}, "notes_on_the_results": {"notes": ["The plasma frequency is 2.81 eV along c, 2.38 along a and 1.90 along b, with a root mean square of 2.39. On their own k-mesh, these sums have 0.41 states per eV and atom at the Fermi level.", "The resistivity times λ is 29.6 × 10⁻¹⁶ Ω m² along c, 38.5 along a and 43.2 along b, with a harmonic mean of 36.2.", "The remaining notes are on the crystal's structure and ground state.", "The crystal lies 44 meV per atom above another structure of this formula, one built by analogy with a form of BaIr₂Si₂, in space group P2_1/c."]}, "run_times": {"this_property": ["r²SCAN single point with band energies, 10 runs (10 atoms, 192 k-points): from 5 s (bands at 71 k-points) to 64 s (bands at 1,494 k-points) on 16 vCPUs, summing to 4.1 min.", "BoltzTraP2, band interpolation and Boltzmann transport, 5 runs (10 atoms, 6 bands): from 3 s (71 irreducible k-points) to 46 s (2,987 irreducible k-points) on 4 vCPUs (AMD EPYC), summing to 64 s.", "Together these used 70 vCPU-minutes."]}}